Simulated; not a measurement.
{"step": "SiH3I* → SiH2I* + H*", "face": "CoSi(100)", "about": "Part of a network of reactions for the thermal atomic layer deposition of CoSi on itself. The slab was cut from the crystal at rev-vdW-DF2's lattice (a = 4.419 Å), and is 7.5 Å thick, with its lowest 50% of atoms held and Co and Si outermost. In rev-vdW-DF2 it had the lowest surface energy, by only 1 to 3%, of 29 endings of 6 low-index faces that aren't polar, each in its smallest cell, at chemical potentials midway between those of the film's equilibria with its two neighbouring solids. In rev-vdW-DF2's tests of this slab with Cl, CO and an adatom, a finer k-mesh than the energies' moved an energy of adsorption by up to 0.008 eV (0.5%), a wider cell (where the site was the same) by 0.005 eV (0.3%), and more held layers by 0.01 eV (0.7%), where the percentages are of those energies' mean size. The clean slab has no moment in rev-vdW-DF2, but r²SCAN+rVV10 has a magnetic state that is 20 meV an atom lower, which isn't used.", "method": "Plane-wave PAW DFT in our DFT code. rev-vdW-DF2 made the structures and vibrations, from starts that learned potentials proposed, and r²SCAN+rVV10, optB88-vdW and RPBE are single points on those structures. optB88-vdW is close kin to rev-vdW-DF2, so their agreement shows little, and RPBE has no dispersion, so it binds large fragments too weakly. A star marks what is adsorbed. Each fragment is alone in its cell on a clean face, where a film that grows is crowded and rough. Energies are electronic, with no zero-point energy unless they say so. The slab is Co48Si48, with its lowest 48 atoms held, in a cell of 1.17 nm² by 22.5 Å, with a dipole correction. Its k-mesh is 2×2 shifted for structures and 3×3 for energies, which are extrapolated from a Gaussian smearing of 0.2 eV. Each energy had a search for lower electronic states. rev-vdW-DF2's also tested for a magnet, and the other methods have spin only where it found one. Wavenumbers are with the slab held still, so by the reduced mass the stretch of a bond to one of its atoms is too low, by up to about half where that atom is much the lighter. Reactants and products are each at their lowest found, and apart, from runs that aren't among those timed here. For a metal complex that any cycle doses, a whole silane, H2, O2, O3 and N2O, that is only among the forms in which it lands from the gas. Free molecules and solids were relaxed in rev-vdW-DF2 too, in cells and meshes of their own, and each method has one cutoff for them and the slab. Atoms count as bonded within 1.22 times the sum of their covalent radii plus 0.1 Å, and hollows of different stacking aren't told apart.", "search": "The learned potential PET-MAD began 18 scans and 40 guesses with the bonds half made, and refined the lowest, which it also tried at 24 other places. Another learned potential climbed from 32 copies of the lowest tops. DFT tried 2 of the lowest paths, and a lower one may exist. Moves between sites and conformers are taken to be faster than the step. One calculator jumped between all these structures, which is the likely cause of any warning on its trajectory's energy.", "known_errors": ["Against 15 barriers of small molecules on Ru, Rh, Ir and NiAl, derived from measurements (three are those of functionals that match molecular beams, one of them RPBE), the mean absolute error was 0.41 eV (46% of the mean size) in rev-vdW-DF2, 0.50 (55%) in r²SCAN+rVV10, 0.35 (39%) in optB88-vdW and 0.16 (18%) in RPBE. On average rev-vdW-DF2 put the 7 from the gas 0.56 eV (77%) too low, the 5 splittings on the surface 0.29 eV (31%) too low and the 3 recombinations 0.28 eV (22%) too high. In rev-vdW-DF2, 29 differences between them of over 0.2 eV (0.87 on average) were 58% off, and 86% had the right sign. So rev-vdW-DF2 missed our pass mark (0.2 eV and 25%, with differences under 50% off and 85% right in sign). RPBE met it. Trends between faces are barely tested. No measured case had a halogen, a precursor or a large ligand, or was on Mo or a silicide.", "A random 162 steps were searched again on PET-MAD alone, about three times as hard and from another seed. In rev-vdW-DF2 its top was over 0.1 eV lower (about 14% of a typical barrier) in 24, and that much higher in 11. Only 10 of the lower ones were converged saddles that lead to the products, and those were at most 0.5 eV lower.", "As a test of the program alone, VASP made r²SCAN+rVV10 single points on the same structures for 1099 steps of smaller fragments without spin. Its barriers differed from our DFT code's by a mean 0.004 eV (0.6% of their mean size), and by at most 0.03."], "outcome": "The top is a saddle that was converged on DFT's forces, with a negative curvature along its mode. DFT relaxations from its two sides gave the structures before and after it. Those could stop at 0.05 eV/Å, so either may be a shelf and no true minimum.", "top_above_the_reactants_eV": {"rev-vdW-DF2": 0.3, "r²SCAN+rVV10": 0.33, "optB88-vdW": 0.33, "RPBE": 0.32, "range": "0.03 eV, 9% of their mean size (0.03 eV without RPBE)"}, "top_above_the_free_molecule_eV": {"rev-vdW-DF2": -1.74, "r²SCAN+rVV10": -1.94, "optB88-vdW": -1.63, "RPBE": -0.8, "range": "1.14 eV, 75% of their mean size (0.31 eV without RPBE)", "signs": "agree"}, "reaction_energy_eV": {"rev-vdW-DF2": -0.26, "r²SCAN+rVV10": -0.35, "optB88-vdW": -0.1, "RPBE": -0.16, "range": "0.25 eV, 115% of their mean size (0.25 eV without RPBE)", "signs": "agree"}, "rates": {"about": "By transition-state theory, at kT/h over the highest in free energy of the top and the two sides, with no tunnelling, diffusion or count of equivalent paths. Where two fragments meet, a constant is per site, and is to be multiplied by both coverages. The adsorbate's atoms vibrate harmonically on a rigid slab, with imaginary modes and those under 50 cm⁻¹ raised to that, which understates the entropy of what is loosely bound.", "°C": [200, 300, 400], "forward": {"rev-vdW-DF2_zero_point_change_to_the_top_eV": -0.07, "rev-vdW-DF2_prefactor_over_the_top_at_300_°C_per_s": "1.3e+13", "log10_rate_constant_per_s": {"rev-vdW-DF2": [10.6, 11.1, 11.5], "r²SCAN+rVV10": [10.4, 10.9, 11.3], "optB88-vdW": [10.3, 10.8, 11.2], "RPBE": [10.4, 11.0, 11.3], "range": [0.3, 0.3, 0.3], "range_without_RPBE": [0.3, 0.3, 0.3]}}, "backward": {"rev-vdW-DF2_zero_point_change_to_the_top_eV": -0.03, "rev-vdW-DF2_prefactor_over_the_top_at_300_°C_per_s": "2.3e+13", "log10_rate_constant_per_s": {"rev-vdW-DF2": [7.6, 8.6, 9.4], "r²SCAN+rVV10": [6.4, 7.6, 8.5], "optB88-vdW": [8.9, 9.7, 10.3], "RPBE": [8.4, 9.4, 10.0], "range": [2.5, 2.1, 1.8], "range_without_RPBE": [2.5, 2.1, 1.8]}}, "from_the_gas": {"about": "Of an ideal gas that is trapped at every collision, and then either leaves or takes this step, on 15 sites a nm².", "collisions_per_site_and_s_at_10_Pa": [6400.0, 5800.0, 5400.0], "log10_chance_per_collision": {"rev-vdW-DF2": [0.0, 0.0, 0.0], "r²SCAN+rVV10": [0.0, 0.0, 0.0], "optB88-vdW": [0.0, 0.0, 0.0], "RPBE": [0.0, 0.0, 0.0], "range": [0.0, 0.0, 0.0], "range_without_RPBE": [0.0, 0.0, 0.0]}}}, "in_rev-vdW-DF2": {"apart": {"SiH3I*": "Si to 1 Co; H to 1 Co; I to 1 Co", "H*": "H to 1 Co and 1 Si", "SiH2I*": "Si to 2 Co and 2 Si; H to 1 Co; I to 1 Co and 1 Si"}, "along_the_path": {"before": {"eV_against_the_top_on_the_structures_mesh": -0.3, "parting_Si1–H2_Å": 1.81, "bonded": "Si to 1 Co; H to 1 Co; I to 1 Co"}, "top": {"eV_against_the_top_on_the_structures_mesh": 0.0, "parting_Si1–H2_Å": 2.56, "bonded": "Si to 1 Co; H to 1 Co; I to 1 Co"}, "after": {"eV_against_the_top_on_the_structures_mesh": 0.0, "parting_Si1–H2_Å": 2.68, "bonded": "Si to 1 Co; H to 2 Co; I to 1 Co"}}, "at_the_top": {"bonds_to_the_slab_Å": {"Si1–Co(s)": [2.24], "H2–Co(s)": [1.57], "I5–Co(s)": [2.62]}, "own_bonds_Å": {"Si1–H3": 1.5, "Si1–H4": 1.5, "Si1–I5": 2.69}, "bader_charge_e": -0.2, "bader_charges_e": {"Si1": 1.66, "H2": -0.22, "H3": -0.64, "H4": -0.64, "I5": -0.35}, "work_function_eV": {"clean": 4.79, "with_it": 4.92}, "d_band_centre_of_the_bonded_atoms_when_clean_eV": -1.05, "largest_move_of_a_slab_atom_Å": 0.17, "wavenumbers_cm-1": "355i 36 71 82 103 221 295 423 481 585 674 931 1588 2076 2089", "structure_Å": "Si1 0.00 0.00 2.18; H2 1.96 0.70 0.69; H3 1.01 -0.62 3.10; H4 -0.71 1.01 3.03; I5 -1.87 -1.91 2.49; Co(s) 0.54 0.47 0.06; Co(s) -2.55 -2.55 0.04"}}, "doubts": ["Some of these results are doubtful; see the notes after them."], "notes_on_the_results": {"doubts": ["On PET-MAD the molecule broke as it landed in 7 of 40 tries, so it probably also has a faster way to split than this one."]}, "run_times": ["a search for a fragment's poses with the learned potential PET-MAD (101 atoms): 763 s on 16 vCPUs (AMD EPYC).", "a search for a step's saddles with the learned potential PET-MAD (101 atoms): 1,848 s on 16 vCPUs (AMD EPYC).", "rev-vdW-DF2 search for a saddle and its ends in our DFT code, with the learned potential PET-MAD choosing the steps (101 atoms): 538 s on 16 vCPUs (AMD EPYC).", "rev-vdW-DF2 relaxation of a slab in our DFT code (96 atoms): 26 s on 16 vCPUs (AMD EPYC).", "rev-vdW-DF2 single point on a slab in our DFT code, with a search for lower electronic states, 3 runs (96 to 101 atoms): 20 to 533 s each on 16 vCPUs (AMD EPYC).", "r²SCAN+rVV10 single point on a slab in our DFT code, with a search for lower electronic states, 2 runs (96 to 101 atoms): 140 to 162 s each on 16 vCPUs (AMD EPYC).", "optB88-vdW single point on a slab in our DFT code, with a search for lower electronic states, 2 runs (96 to 101 atoms): 38 to 64 s each on 16 vCPUs (AMD EPYC).", "RPBE single point on a slab in our DFT code, with a search for lower electronic states, 2 runs (96 to 101 atoms): 33 to 85 s each on 16 vCPUs (AMD EPYC, Intel Xeon).", "searches for saddles and their ends with a learned potential, and not DFT (101 atoms): 20 s on one shared H100.", "rev-vdW-DF2 force constants of an adsorbate by finite differences in our DFT code (101 atoms): 600 s on 16 vCPUs (AMD EPYC)."]}